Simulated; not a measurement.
{"material": "K(110) on MgO(110) (rock salt structure)", "family": "metal films on oxides and halides", "design": {"metal": "K(110)", "substrate": "MgO(110)"}, "interface": "K(110) on MgO(110) (rock salt structure)", "metal_structure": "bcc", "model": "A clean film on a clean face, at 0 K. It is strained to a common cell with at least six of its atoms to a layer, and never to a smaller one or a multiple of that, even where the two lattices match, so it usually meets the face at many different sites. The work of adhesion is the work to part them, or twice the metal's surface energy if that is less. The contact angle follows from it by the Young–Dupré equation.", "method": "r²SCAN+rVV10 with PAW at 450 eV, in the DFT code. The learned potential PET-MAD searched for the face's reconstruction and the film's placing, and DFT relaxed the lowest that it found, with the ceramic's lower half held and the film's outer layers rigid. There is no dipole correction. Each material's crystal and surface energy, and an insulator's band edges, were calculated once beforehand, and aren't among this design's timed runs.", "check_against_measurements": {"summary": "The work of adhesion was compared with published wetting, mostly read at second hand (Harding 1970, Ogino 1973, Li 1992, Gladkikh 2015, and others). Nearly all is of liquid drops, whose works were divided by 0.78, the median ratio of the liquids' measured tensions to the calculated surface energies. On 46 pairs, changes were 0.73 J/m² off, against 0.84 for predicting none, but changes of substrate alone were no better than predicting none, and Fe, Co and Ni on silica came out about 1 J/m² too low. So the least change is supported only for a change of metal. A single contact angle, fitted to all pairs, does better, at 0.60. Pairs that reacted in the laboratory were left out, though some are allowed here, such as Ti on MgO. The angle was not scored, and the height and the barrier are unchecked. Three pairs that were found later, on Y₂O₃ and BaTiO₃, were missed by 0.4 to 0.6 J/m², and leave those figures nearly as they are. Only 16 of the listed crystals were compared, so the rest are unchecked, as are films of Sb, Bi and compounds.", "properties": {"work of adhesion": {"bar": "missed, with an error in a change of 0.73 J/m² where at most 0.45 was allowed, and 73% of signs right where 80% were needed", "least_change_taken_as_resolved": "0.8 J/m²"}}, "failed": {"a work of adhesion's change between two substrates": "an error in a change of 0.68 J/m², against a bar of 0.45 and 0.60 for predicting no change"}}, "known_limit": "The work to part is the strained film's, while the metal's surface energy is the unstrained one. The contact angle, the cap on the work of adhesion and any interface energy therefore mix the two, and may be biased where the strain changes the film's area by over 5%, as it does in this cell. The size of that bias wasn't calculated.", "caution": "Some of these results are doubtful; see the notes after them.", "work_of_adhesion_J_per_m2": 0.26, "work_to_part_J_per_m2": 0.8, "work_to_part_before_sides_relax_J_per_m2": 0.86, "work_to_part_by_PET_MAD_J_per_m2": 0.62, "contact_angle_degrees": 0, "metal_surface_energy_J_per_m2": 0.13, "ceramic_surface_energy_mean_of_both_faces_J_per_m2": 2.67, "first_layer_above_highest_ceramic_atom_angstrom": 2.35, "first_layer_to_nearest_ceramic_atom": {"K–O": {"least_angstrom": 2.6, "mean_angstrom": 2.61}, "K–Mg": {"least_angstrom": 3.38, "mean_angstrom": 3.4}}, "in_the_top_angstrom_of_a_cell_of_the_bare_face": "1 O and 1 Mg", "area_angstrom2": 112.0, "film_principal_strains": [-0.0308, -0.0308], "angle_as_laid_between_film_shortest_in_plane_bond_and_face_shortest_repeat_degrees": 38.9, "k_mesh": [3, 2, 1], "electron_barrier_with_HSE06_edges_eV": 2.57, "ceramic_HSE06_gap_on_its_mesh_eV": 6.61, "barrier_range_over_the_middle_atoms_eV": 0.27, "barrier_definition": "The bulk's HSE06 conduction edge, lined up on the electrostatic potential at the slab's middle atoms, less the slab's r²SCAN+rVV10 Fermi level. The range is the span of those atoms' line-ups. That span is between single sites of a thin, relaxed slab, and isn't the mean's error. In 173 test designs the innermost atoms alone moved the mean by at most about 0.25 eV.", "bulk_HSE06_and_r2SCAN_edges_seconds_on_16_CPUs": 3, "structure_relaxed_by_PET_MAD": {"cell_angstrom": [[2.966, 8.39, 0.0], [-11.866, 4.195, 0.0], [0.0, 0.0, 32.445]], "elements": ["O", "O", "O", "O", "O", "O", "O", "O", "O", "Mg", "Mg", "Mg", "Mg", "Mg", "Mg", "Mg", "Mg", "Mg", "O", "O", "O", "O", "O", "O", "O", "O", "O", "Mg", "Mg", "Mg", "Mg", "Mg", "Mg", "Mg", "Mg", "Mg", "O", "O", "O", "O", "O", "O", "O", "O", "O", "Mg", "Mg", "Mg", "Mg", "Mg", "Mg", "Mg", "Mg", "Mg", "O", "O", "O", "O", "O", "O", "O", "O", "O", "Mg", "Mg", "Mg", "Mg", "Mg", "Mg", "Mg", "Mg", "Mg", "O", "O", "O", "O", "O", "O", "O", "O", "O", "Mg", "Mg", "Mg", "Mg", "Mg", "Mg", "Mg", "Mg", "Mg", "O", "O", "O", "O", "O", "O", "O", "O", "O", "Mg", "Mg", "Mg", "Mg", "Mg", "Mg", "Mg", "Mg", "Mg", "K", "K", "K", "K", "K", "K", "K", "K", "K", "K", "K", "K", "K", "K", "K", "K", "K", "K", "K", "K", "K", "K", "K", "K"], "positions_angstrom": [[-8.902, 6.295, 5.5], [-8.902, 10.49, 5.5], [-5.936, 6.295, 5.5], [-5.936, 10.49, 5.5], [-2.969, 6.295, 5.5], [-5.936, 2.1, 5.5], [-0.003, 2.1, 5.5], [-0.003, 6.295, 5.5], [-2.969, 2.1, 5.5], [-8.902, 4.195, 5.569], [-8.902, 8.39, 5.569], [-5.935, 4.195, 5.569], [-5.935, 8.39, 5.569], [-2.969, 4.195, 5.569], [-2.969, 8.39, 5.569], [2.964, 8.39, 5.569], [-0.002, 4.195, 5.569], [-0.002, 8.39, 5.569], [-7.418, 4.196, 6.916], [-7.418, 8.391, 6.916], [-4.452, 4.196, 6.916], [-4.452, 8.391, 6.916], [-1.485, 4.196, 6.916], [-1.485, 8.391, 6.916], [-10.384, 4.196, 6.916], [1.481, 4.196, 6.916], [1.481, 8.391, 6.916], [-7.417, 6.293, 6.87], [-7.417, 10.488, 6.87], [-4.451, 6.293, 6.87], [-4.451, 10.488, 6.87], [-1.484, 6.293, 6.87], [-4.451, 2.097, 6.87], [-10.384, 6.293, 6.87], [1.482, 6.293, 6.87], [-1.484, 2.097, 6.87], [-8.899, 6.293, 8.44], [-8.899, 10.488, 8.44], [-5.933, 6.293, 8.44], [-5.933, 10.488, 8.44], [-2.966, 6.293, 8.44], [-5.933, 2.098, 8.44], [0.0, 2.098, 8.44], [-0.0, 6.293, 8.44], [-2.966, 2.098, 8.44], [-8.899, 4.195, 8.44], [-8.899, 8.39, 8.44], [-5.933, 4.195, 8.44], [-5.933, 8.39, 8.44], [-2.966, 4.195, 8.44], [-2.966, 8.39, 8.44], [0.0, 0.0, 8.44], [0.0, 4.195, 8.44], [0.0, 8.39, 8.44], [-7.415, 4.195, 9.913], [-7.416, 8.392, 9.906], [-4.45, 4.197, 9.909], [-4.448, 8.388, 9.906], [-1.482, 4.193, 9.907], [-1.482, 8.39, 9.914], [-10.38, 4.193, 9.905], [1.484, 4.196, 9.913], [1.484, 8.393, 9.908], [-7.415, 6.295, 9.877], [-7.416, 10.486, 9.866], [-4.449, 6.291, 9.869], [-4.448, 10.485, 9.877], [-1.482, 6.29, 9.878], [-4.449, 2.101, 9.881], [-10.381, 6.291, 9.876], [1.483, 6.295, 9.878], [-1.483, 2.098, 9.866], [-8.894, 6.293, 11.418], [-8.909, 10.488, 11.41], [-5.941, 6.294, 11.413], [-5.919, 10.488, 11.411], [-2.953, 6.292, 11.416], [-5.93, 2.099, 11.426], [0.012, 2.097, 11.408], [0.003, 6.292, 11.424], [-2.977, 2.099, 11.416], [-8.887, 4.196, 11.449], [-8.905, 8.388, 11.455], [-5.937, 4.193, 11.462], [-5.929, 8.391, 11.458], [-2.965, 4.197, 11.466], [-2.956, 8.392, 11.455], [2.969, 8.391, 11.453], [0.01, 4.197, 11.454], [-0.006, 8.388, 11.459], [-7.421, 4.195, 12.906], [-7.422, 8.414, 12.85], [-4.46, 4.219, 12.864], [-4.434, 8.37, 12.856], [-1.466, 4.171, 12.854], [-1.484, 8.391, 12.896], [-10.368, 4.176, 12.845], [1.484, 4.189, 12.902], [1.479, 8.414, 12.853], [-7.414, 6.297, 12.789], [-7.414, 10.491, 12.73], [-4.448, 6.298, 12.742], [-4.444, 10.479, 12.792], [-1.477, 6.297, 12.792], [-4.449, 2.095, 12.797], [-10.375, 6.285, 12.781], [1.488, 6.296, 12.792], [-1.48, 2.099, 12.734], [-6.307, 12.532, 15.211], [-5.368, 16.828, 15.294], [-11.142, 12.616, 15.356], [-12.206, 8.34, 15.228], [-14.288, 16.848, 15.34], [-15.226, 12.535, 15.294], [-4.7, 11.484, 19.412], [-6.178, 7.315, 19.282], [-8.126, 14.416, 19.199], [-9.71, 10.259, 19.361], [-11.449, 17.548, 19.26], [-12.96, 13.417, 19.428], [-7.077, 10.888, 23.196], [-5.594, 15.083, 23.196], [-10.538, 13.685, 23.196], [-12.021, 9.489, 23.196], [-13.999, 16.481, 23.196], [-15.482, 12.286, 23.196], [-4.605, 11.587, 26.945], [-6.088, 7.392, 26.945], [-8.066, 14.384, 26.945], [-9.549, 10.189, 26.945], [-11.527, 17.181, 26.945], [-13.01, 12.985, 26.945]]}, "structure_relaxed_by_DFT": {"cell_angstrom": [[2.966, 8.39, 0.0], [-11.866, 4.195, 0.0], [0.0, 0.0, 32.445]], "elements": ["O", "O", "O", "O", "O", "O", "O", "O", "O", "Mg", "Mg", "Mg", "Mg", "Mg", "Mg", "Mg", "Mg", "Mg", "O", "O", "O", "O", "O", "O", "O", "O", "O", "Mg", "Mg", "Mg", "Mg", "Mg", "Mg", "Mg", "Mg", "Mg", "O", "O", "O", "O", "O", "O", "O", "O", "O", "Mg", "Mg", "Mg", "Mg", "Mg", "Mg", "Mg", "Mg", "Mg", "O", "O", "O", "O", "O", "O", "O", "O", "O", "Mg", "Mg", "Mg", "Mg", "Mg", "Mg", "Mg", "Mg", "Mg", "O", "O", "O", "O", "O", "O", "O", "O", "O", "Mg", "Mg", "Mg", "Mg", "Mg", "Mg", "Mg", "Mg", "Mg", "O", "O", "O", "O", "O", "O", "O", "O", "O", "Mg", "Mg", "Mg", "Mg", "Mg", "Mg", "Mg", "Mg", "Mg", "K", "K", "K", "K", "K", "K", "K", "K", "K", "K", "K", "K", "K", "K", "K", "K", "K", "K", "K", "K", "K", "K", "K", "K"], "positions_angstrom": [[-8.902, 6.295, 5.5], [-8.902, 10.49, 5.5], [-5.936, 6.295, 5.5], [-5.936, 10.49, 5.5], [-2.969, 6.295, 5.5], [-5.936, 2.1, 5.5], [-0.003, 2.1, 5.5], [-0.003, 6.295, 5.5], [-2.969, 2.1, 5.5], [-8.902, 4.195, 5.569], [-8.902, 8.39, 5.569], [-5.935, 4.195, 5.569], [-5.935, 8.39, 5.569], [-2.969, 4.195, 5.569], [-2.969, 8.39, 5.569], [2.964, 8.39, 5.569], [-0.002, 4.195, 5.569], [-0.002, 8.39, 5.569], [-7.418, 4.196, 6.916], [-7.418, 8.391, 6.916], [-4.452, 4.196, 6.916], [-4.452, 8.391, 6.916], [-1.485, 4.196, 6.916], [-1.485, 8.391, 6.916], [-10.384, 4.196, 6.916], [1.481, 4.196, 6.916], [1.481, 8.391, 6.916], [-7.417, 6.293, 6.87], [-7.417, 10.488, 6.87], [-4.451, 6.293, 6.87], [-4.451, 10.488, 6.87], [-1.484, 6.293, 6.87], [-4.451, 2.097, 6.87], [-10.384, 6.293, 6.87], [1.482, 6.293, 6.87], [-1.484, 2.097, 6.87], [-8.899, 6.293, 8.44], [-8.899, 10.488, 8.44], [-5.933, 6.293, 8.44], [-5.933, 10.488, 8.44], [-2.966, 6.293, 8.44], [-5.933, 2.098, 8.44], [0.0, 2.098, 8.44], [0.0, 6.293, 8.44], [-2.966, 2.098, 8.44], [-8.899, 4.195, 8.44], [-8.899, 8.39, 8.44], [-5.933, 4.195, 8.44], [-5.933, 8.39, 8.44], [-2.966, 4.195, 8.44], [-2.966, 8.39, 8.44], [0.0, 0.0, 8.44], [0.0, 4.195, 8.44], [0.0, 8.39, 8.44], [-7.416, 4.195, 9.903], [-7.418, 8.392, 9.894], [-4.451, 4.197, 9.894], [-4.449, 8.388, 9.894], [-1.482, 4.194, 9.893], [-1.483, 8.39, 9.902], [-10.381, 4.193, 9.893], [1.483, 4.196, 9.903], [1.482, 8.393, 9.894], [-7.417, 6.297, 9.88], [-7.416, 10.487, 9.872], [-4.45, 6.292, 9.872], [-4.449, 10.484, 9.88], [-1.482, 6.29, 9.88], [-4.451, 2.101, 9.88], [-10.381, 6.289, 9.88], [1.482, 6.297, 9.881], [-1.483, 2.098, 9.872], [-8.899, 6.293, 11.406], [-8.909, 10.49, 11.396], [-5.942, 6.292, 11.397], [-5.924, 10.484, 11.396], [-2.959, 6.291, 11.396], [-5.933, 2.097, 11.404], [0.01, 2.098, 11.396], [0.002, 6.295, 11.406], [-2.975, 2.1, 11.396], [-8.891, 4.195, 11.45], [-8.909, 8.388, 11.457], [-5.942, 4.191, 11.457], [-5.933, 8.39, 11.458], [-2.967, 4.197, 11.457], [-2.96, 8.391, 11.451], [2.966, 8.392, 11.457], [0.01, 4.199, 11.451], [-0.008, 8.39, 11.457], [-7.421, 4.191, 12.884], [-7.429, 8.405, 12.833], [-4.462, 4.209, 12.834], [-4.435, 8.372, 12.834], [-1.468, 4.185, 12.83], [-1.488, 8.389, 12.881], [-10.368, 4.178, 12.829], [1.48, 4.195, 12.888], [1.472, 8.413, 12.835], [-7.412, 6.293, 12.775], [-7.418, 10.489, 12.727], [-4.452, 6.292, 12.729], [-4.45, 10.48, 12.774], [-1.484, 6.29, 12.771], [-4.446, 2.098, 12.773], [-10.384, 6.284, 12.774], [1.488, 6.305, 12.778], [-1.484, 2.105, 12.726], [-6.298, 12.534, 15.195], [-5.386, 16.82, 15.261], [-11.255, 12.693, 15.304], [-12.192, 8.364, 15.185], [-14.226, 16.794, 15.293], [-15.21, 12.535, 15.22], [-4.749, 11.482, 19.355], [-6.206, 7.311, 19.195], [-8.095, 14.461, 19.186], [-9.627, 10.32, 19.285], [-11.437, 17.527, 19.18], [-12.981, 13.368, 19.386], [-7.08, 10.89, 23.167], [-5.597, 15.086, 23.167], [-10.541, 13.687, 23.167], [-12.024, 9.492, 23.167], [-14.002, 16.484, 23.167], [-15.485, 12.289, 23.167], [-4.608, 11.59, 26.916], [-6.091, 7.394, 26.916], [-8.069, 14.386, 26.916], [-9.552, 10.191, 26.916], [-11.53, 17.183, 26.916], [-13.013, 12.988, 26.916]]}, "work_of_adhesion_is_capped": "The calculated work to part is larger than the metal's own work of cohesion, so the work of adhesion is the latter. The work to part is the interface's, and a margin of under about 0.1 J/m² doesn't settle which would break first.", "notes_on_the_results": {"warnings": ["The first layer's atoms have moved sideways against one another by 1.2 Å in rms, so that layer has turned or rearranged under the rest of the film, and the results are for that structure. In PET-MAD this placing takes 0.62 J/m² to part, against a median of 0.62 for all 16."]}, "run_times": ["search of a film's placings with PET-MAD (132 atoms): 61 s on 16 vCPUs (AMD EPYC).", "r²SCAN+rVV10 relaxation of a slab, 5 runs (24 to 132 atoms): 18 to 219 s each on 16 vCPUs (AMD EPYC, Intel Xeon).", "r²SCAN+rVV10 levels of a slab (132 atoms): 61 s on 16 vCPUs (AMD EPYC)."]}